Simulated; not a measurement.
{"material": "VCoSi on AlN(10-10)", "family": "contacts to nitride semiconductors", "design": {"semiconductor": "AlN", "face": "(10-10)", "contact": "VCoSi"}, "name": "VCoSi on AlN(10-10)", "semiconductor": "AlN", "semiconductor_face": "(10-10)", "contact": "VCoSi", "contact_structure": "relaxed from COD 8102916", "contact_space_group": "Pnma", "spin": "none, so any magnetic order is left out", "terminating_element": null, "segregated_element": null, "method": "Periodic cells of alternating semiconductor and contact, each with two interfaces and its own orientation of the contact, which takes the strain. The learned potential PET-MAD chose each cell's endings and arrangement. Our DFT code then relaxed all but the semiconductor's middle in r²SCAN (PAW, 480 eV). A barrier joins r²SCAN's Fermi level to the bulk's HSE06 band edges through the electrostatic potential in that middle, with spin–orbit coupling in the valence edge. It and the interface energy are means of the cell's two interfaces. The interface energy is against the bulk semiconductor and the strained contact, whose strain energy is the learned potential's, at the chemical potentials given, which are in the middle of any range that is left free, and against the pure element for any added atoms. That with no reservoir has each cell at the potentials that favour it least, of those that the two crystals allow. A relaxation has settled once its forces are under 0.12 eV/Å and the next step promises under 0.03 eV, or once they are under 0.35 eV/Å and two steps have gained under 0.03 eV.", "check_against_measurements": {"summary": "This method failed its comparison with measurements on such contacts. Against published electron barriers of 13 contacts on GaN and AlN, it was 1.16 eV off (root mean square), though studies of n-type and p-type layers differ by more than that among themselves. Within one study, the difference between two contacts was 1.00 eV off, which is worse than the 0.42 eV of predicting none. AlGaN₂, BN, most compounds and interface energies are unchecked. That comparison came before the search was made to favour stoichiometric faces, and a rerun of most of its cases was still worse than predicting none. The calculated gaps of GaN and AlN are 3.15 and 5.61 eV, against a measured 3.43 (Liu et al., MRS Proceedings) and 6.02 (Physical Review B 82, 075208, 2010). So these values are this method's, and aren't known to be a real contact's.", "properties": {}}, "notes": ["every interface is clean and at 0 K; the search lets the outer 3 to 4 Å of each crystal mix, which for a reactive metal can take up most or all of the contact, as that may be only 11 Å thick", "the search is short and can miss the lowest arrangement, and the barriers have no image lowering or band bending", "the k-mesh is shifted to leave out the zone's centre, so states at a band's very edge aren't sampled; a negative barrier means that the Fermi level lies in the band, and its size is rough", "VASP supplied the band edges' small steps from the k-mesh to the true extrema, and the spin–orbit shift", "in choosing the cells, any more or less N than a stoichiometric face has was priced at whichever end of the semiconductor's range of chemical potentials favours it least"], "electron_barrier_eV": 2.52, "hole_barrier_eV": 3.09, "hse06_band_gap_eV": 5.61, "interface_energy_J_per_m2": 3.09, "interface_energy_with_no_reservoir_J_per_m2": 3.42, "values_are": "means over the cells", "cells_without_a_result": 0, "barrier_standard_error_eV": 0.3, "barrier_standard_error_is": "from these cells' scatter", "chemical_potentials_against_the_elements_eV": {"Al": -1.63, "N": -1.63, "V": -0.55, "Co": -0.55, "Si": -0.55}, "cells": [{"contact_face": "(001)", "contact_strains_percent": [2.9, -4.0], "area_angstrom2": 61.8, "formula": "Al72Co23N72Si24V18", "electron_barrier_eV": 2.81, "hole_barrier_eV": 2.79, "interface_energy_J_per_m2": 3.07, "k_mesh": [4, 4, 1], "largest_force_eV_per_angstrom": 0.093, "relaxation_settled": true, "thickest_mixed_layer_angstrom": 0.0, "contact_atoms": 65, "contact_atoms_over_3.6_angstrom_from_the_semiconductors": 43, "structure_from_the_learned_potential": {"lattice_angstrom": [[3.106, 4.974, 0.0], [-9.318, 4.974, 0.0], [3.113, 0.13, 37.185]], "species": ["V", "V", "V", "V", "V", "V", "Si", "Si", "Si", "Co", "Co", "Co", "Co", "Co", "Si", "Si", "Si", "Al", "Al", "Al", "N", "N", "N", "Al", "N", "N", "N", "Al", "Al", "N", "N", "Al", "Al", "Al", "N", "Al", "N", "Al", "N", "Al", "N", "N", "N", "Al", "N", "N", "Al", "Al", "Al", "Al", "N", "Al", "N", "Al", "N", "Al", "N", "Al", "N", "Al", "N", "Al", "N", "Al", "N", "Al", "N", "Al", "N", "Al", "N", "Al", "N", "Al", "N", "Al", "N", "Al", "N", "Al", "N", "Al", "N", "Al", "N", "Al", "N", "Al", "N", "Al", "N", "Al", "N", "Al", "N", "Al", "N", "Al", "N", "Al", "N", "Al", "N", "Al", "N", "Al", "N", "Al", "N", "Al", "N", "Al", "N", "Al", "N", "Al", "N", "Al", "N", "Al", "N", "Al", "N", "Al", "N", "Al", "N", "Al", "N", "Al", "Al", "Al", "N", "N", "Al", "N", "N", "Al", "N", "Al", "N", "N", "Al", "Al", "N", "N", "Al", "Al", "N", "Al", "N", "Al", "N", "N", "Al", "Al", "N", "N", "N", "Al", "Al", "Si", "Co", "Si", "Si", "Co", "Co", "Co", "Co", "Co", "Si", "Si", "Si", "V", "V", "V", "V", "V", "V", "Si", "Si", "Si", "Co", "Co", "Co", "Co", "Co", "Co", "Si", "Si", "Si", "V", "V", "V", "V", "V", "V", "Si", "Si", "Si", "Co", "Co", "Co", "Co", "Co", "Co", "Si", "Si", "Si"], "cartesian_positions_angstrom": [[-6.048, 4.639, -15.705], [0.021, 1.477, -15.698], [-2.932, 3.065, -15.694], [-4.532, 7.151, -14.75], [-1.336, 5.668, -14.597], [1.66, 3.876, -14.559], [-7.194, 6.412, -14.475], [-0.934, 3.321, -14.183], [-3.634, 4.9, -14.082], [-4.938, 3.063, -14.122], [-1.588, 1.136, -13.819], [-8.481, 4.68, -13.726], [-5.643, 5.44, -13.322], [0.597, 2.268, -13.046], [-3.214, 2.36, -12.939], [-3.516, 8.408, -12.832], [-6.153, 7.691, -12.741], [0.058, 4.932, -11.395], [-3.16, 4.98, -11.294], [-9.28, 5.05, -11.3], [-3.124, 3.077, -11.286], [0.053, 3.064, -11.27], [-3.192, 8.123, -11.095], [-6.21, 5.091, -11.043], [-6.199, 8.082, -11.034], [-1.557, 5.553, -10.468], [1.55, 5.566, -10.393], [-1.51, 2.481, -10.402], [-1.585, 7.448, -10.354], [-4.605, 5.584, -10.248], [-7.792, 5.609, -10.245], [1.515, 2.516, -10.254], [-4.663, 7.468, -10.175], [-1.545, 4.976, -8.578], [-1.556, 3.08, -8.601], [1.552, 4.996, -8.548], [-4.661, 3.057, -8.563], [-4.642, 4.955, -8.465], [1.547, 3.105, -8.489], [-7.785, 4.991, -8.46], [-4.659, 8.069, -8.439], [-0.009, 5.571, -7.668], [-3.079, 5.558, -7.635], [-3.096, 2.49, -7.652], [-6.205, 5.571, -7.613], [-0.024, 0.616, -7.618], [-0.016, 2.514, -7.622], [-3.093, 7.458, -7.598], [-6.226, 7.474, -7.582], [-3.096, 4.979, -5.823], [-3.105, 3.079, -5.858], [-0.001, 4.994, -5.839], [-0.007, 3.096, -5.838], [-6.211, 4.983, -5.81], [-3.098, 8.059, -5.827], [-0.007, 0.019, -5.818], [-6.215, 8.068, -5.815], [-4.659, 2.501, -4.931], [-1.553, 5.576, -4.931], [-1.553, 2.501, -4.931], [1.553, 5.576, -4.931], [-4.659, 7.475, -4.931], [-4.659, 5.576, -4.931], [1.553, 2.501, -4.931], [-7.765, 5.576, -4.931], [-1.553, 4.988, -3.138], [-1.553, 3.089, -3.138], [1.553, 4.988, -3.138], [1.553, 3.089, -3.138], [-4.659, 4.988, -3.138], [-4.659, 3.089, -3.138], [-7.765, 4.988, -3.138], [-4.659, 8.062, -3.138], [-3.106, 2.501, -2.242], [0.0, 5.576, -2.242], [0.0, 2.501, -2.242], [0.0, 0.602, -2.242], [-3.106, 7.475, -2.242], [-3.106, 5.576, -2.242], [-6.212, 7.475, -2.242], [-6.212, 5.576, -2.242], [0.0, 4.988, -0.448], [0.0, 3.089, -0.448], [0.0, 0.014, -0.448], [-6.212, 8.062, -0.448], [-3.106, 4.988, -0.448], [-3.106, 3.089, -0.448], [-6.212, 4.988, -0.448], [-3.106, 8.062, -0.448], [-1.553, 2.501, 0.448], [1.553, 5.576, 0.448], [1.553, 2.501, 0.448], [-7.765, 5.576, 0.448], [-4.659, 2.501, 0.448], [-1.553, 5.576, 0.448], [-4.659, 7.475, 0.448], [-4.659, 5.576, 0.448], [1.553, 4.988, 2.242], [1.553, 3.089, 2.242], [-7.765, 4.988, 2.242], [-4.659, 8.062, 2.242], [-1.553, 4.988, 2.242], [-1.553, 3.089, 2.242], [-4.659, 4.988, 2.242], [-4.659, 3.089, 2.242], [0.0, 2.501, 3.138], [0.0, 0.602, 3.138], [-6.212, 7.475, 3.138], [-6.212, 5.576, 3.138], [-3.106, 2.501, 3.138], [0.0, 5.576, 3.138], [-3.106, 7.475, 3.138], [-3.106, 5.576, 3.138], [0.0, 0.014, 4.931], [-6.212, 8.062, 4.931], [-6.212, 4.988, 4.931], [-3.106, 8.062, 4.931], [0.0, 4.988, 4.931], [0.0, 3.089, 4.931], [-3.106, 4.988, 4.931], [-3.106, 3.089, 4.931], [1.554, 2.506, 5.834], [-7.772, 5.58, 5.841], [-4.665, 7.482, 5.824], [-4.66, 5.584, 5.823], [-1.544, 2.492, 5.815], [1.552, 5.566, 5.856], [-4.661, 2.498, 5.808], [-1.547, 5.574, 5.83], [-4.665, 4.996, 7.597], [-1.544, 4.97, 7.603], [-7.777, 5.001, 7.629], [-4.657, 3.094, 7.601], [-1.526, 3.071, 7.617], [1.56, 4.976, 7.652], [-4.675, 8.077, 7.629], [1.556, 3.085, 7.653], [-3.097, 2.471, 8.437], [-3.095, 5.589, 8.475], [-3.114, 7.484, 8.473], [-6.217, 5.598, 8.503], [-0.01, 5.546, 8.568], [0.016, 2.484, 8.542], [-6.21, 7.492, 8.554], [-0.006, 0.589, 8.601], [-3.067, 3.098, 10.19], [-3.103, 4.985, 10.223], [-6.24, 5.016, 10.271], [-3.102, 8.1, 10.267], [-0.035, 4.954, 10.362], [0.03, 3.055, 10.391], [-6.182, 9.96, 10.416], [-6.211, 8.071, 10.409], [-4.646, 5.637, 11.049], [-4.613, 2.626, 11.058], [-1.604, 2.512, 11.217], [-1.638, 5.588, 11.241], [-7.716, 5.56, 11.282], [1.515, 5.585, 11.298], [-4.609, 7.573, 11.304], [-7.721, 7.431, 11.367], [-4.634, 5.306, 12.765], [-1.316, 4.101, 12.92], [1.318, 4.902, 12.951], [-2.033, 6.257, 12.993], [-7.206, 4.848, 13.1], [-3.96, 3.164, 13.32], [-3.997, 7.272, 13.772], [-6.324, 8.728, 13.91], [-0.281, 5.778, 14.244], [-2.038, 2.509, 14.234], [-8.718, 5.914, 14.261], [-5.637, 3.994, 14.476], [0.248, 3.303, 14.673], [-6.147, 6.46, 14.632], [-2.934, 4.797, 14.837], [1.739, 5.66, 15.775], [-4.627, 9.055, 15.759], [-1.364, 7.284, 15.785], [-0.741, 5.008, 16.251], [-3.913, 6.73, 16.027], [-6.985, 8.325, 16.056], [-1.909, 3.146, 16.488], [-5.058, 4.832, 16.481], [-8.125, 6.448, 16.449], [0.584, 3.748, 17.385], [-2.614, 5.471, 17.363], [-5.697, 7.09, 17.337], [-0.588, 1.896, 17.772], [-3.732, 3.582, 17.753], [-6.844, 5.222, 17.79], [0.048, 6.279, 18.192], [-3.111, 7.889, 18.108], [-6.198, 9.54, 18.102], [-1.497, 3.775, 19.096], [-4.668, 5.408, 19.146], [-7.751, 7.052, 19.168], [0.966, 4.387, 19.496], [-2.18, 6.045, 19.51], [-5.293, 7.717, 19.466], [-0.974, 1.266, 19.895], [-4.176, 2.967, 19.887], [-7.255, 4.615, 19.93], [-0.365, 5.61, 20.807], [-3.489, 7.33, 20.735], [-6.57, 8.943, 20.818], [-2.322, 2.508, 21.03], [-5.452, 4.25, 21.224], [-8.548, 5.85, 21.23]]}, "structure_relaxed_in_r2scan": {"lattice_angstrom": [[3.106, 4.974, 0.0], [-9.318, 4.974, 0.0], [3.107, 0.139, 37.19]], "species": ["V", "V", "V", "V", "V", "V", "Si", "Si", "Si", "Co", "Co", "Co", "Co", "Co", "Si", "Si", "Si", "Al", "Al", "Al", "N", "N", "N", "Al", "N", "N", "N", "Al", "Al", "N", "N", "Al", "Al", "Al", "N", "Al", "N", "Al", "N", "Al", "N", "N", "N", "Al", "N", "N", "Al", "Al", "Al", "Al", "N", "Al", "N", "Al", "N", "Al", "N", "Al", "N", "Al", "N", "Al", "N", "Al", "N", "Al", "N", "Al", "N", "Al", "N", "Al", "N", "Al", "N", "Al", "N", "Al", "N", "Al", "N", "Al", "N", "Al", "N", "Al", "N", "Al", "N", "Al", "N", "Al", "N", "Al", "N", "Al", "N", "Al", "N", "Al", "N", "Al", "N", "Al", "N", "Al", "N", "Al", "N", "Al", "N", "Al", "N", "Al", "N", "Al", "N", "Al", "N", "Al", "N", "Al", "N", "Al", "N", "Al", "N", "Al", "N", "Al", "Al", "Al", "N", "N", "Al", "N", "N", "Al", "N", "Al", "N", "N", "Al", "Al", "N", "N", "Al", "Al", "N", "Al", "N", "Al", "N", "N", "Al", "Al", "N", "N", "N", "Al", "Al", "Si", "Co", "Si", "Si", "Co", "Co", "Co", "Co", "Co", "Si", "Si", "Si", "V", "V", "V", "V", "V", "V", "Si", "Si", "Si", "Co", "Co", "Co", "Co", "Co", "Co", "Si", "Si", "Si", "V", "V", "V", "V", "V", "V", "Si", "Si", "Si", "Co", "Co", "Co", "Co", "Co", "Co", "Si", "Si", "Si"], "cartesian_positions_angstrom": [[-6.021, 4.651, -15.7], [0.021, 1.476, -15.673], [-2.926, 3.06, -15.685], [-4.496, 7.15, -14.706], [-1.368, 5.65, -14.605], [1.685, 3.876, -14.551], [-7.211, 6.392, -14.442], [-0.95, 3.316, -14.153], [-3.641, 4.865, -14.082], [-4.924, 3.04, -14.093], [-1.617, 1.123, -13.809], [-8.45, 4.617, -13.737], [-5.612, 5.474, -13.304], [0.601, 2.292, -13.037], [-3.212, 2.331, -12.922], [-3.484, 8.42, -12.822], [-6.168, 7.691, -12.727], [0.079, 4.95, -11.405], [-3.168, 4.992, -11.316], [-9.278, 5.073, -11.318], [-3.123, 3.089, -11.275], [0.056, 3.088, -11.227], [-3.191, 8.143, -11.073], [-6.215, 5.116, -11.061], [-6.201, 8.107, -11.014], [-1.557, 5.564, -10.472], [1.562, 5.578, -10.37], [-1.511, 2.491, -10.414], [-1.584, 7.458, -10.37], [-4.605, 5.604, -10.239], [-7.791, 5.629, -10.235], [1.515, 2.534, -10.249], [-4.663, 7.482, -10.177], [-1.546, 4.986, -8.608], [-1.557, 3.089, -8.587], [1.557, 5.007, -8.558], [-4.661, 3.066, -8.554], [-4.642, 4.965, -8.482], [1.55, 3.115, -8.468], [-7.784, 5.003, -8.474], [-4.66, 8.081, -8.426], [-0.01, 5.577, -7.664], [-3.078, 5.564, -7.632], [-3.096, 2.497, -7.66], [-6.203, 5.576, -7.606], [-0.021, 0.624, -7.608], [-0.019, 2.522, -7.628], [-3.091, 7.464, -7.606], [-6.224, 7.48, -7.585], [-3.096, 4.981, -5.834], [-3.106, 3.08, -5.848], [-0.002, 4.996, -5.852], [-0.007, 3.097, -5.828], [-6.212, 4.984, -5.819], [-3.099, 8.06, -5.819], [-0.007, 0.02, -5.826], [-6.214, 8.069, -5.803], [-4.659, 2.501, -4.931], [-1.553, 5.576, -4.931], [-1.553, 2.501, -4.931], [1.553, 5.576, -4.931], [-4.659, 7.475, -4.931], [-4.659, 5.576, -4.931], [1.553, 2.501, -4.931], [-7.765, 5.576, -4.931], [-1.553, 4.988, -3.138], [-1.553, 3.089, -3.138], [1.553, 4.988, -3.138], [1.553, 3.089, -3.138], [-4.659, 4.988, -3.138], [-4.659, 3.089, -3.138], [-7.765, 4.988, -3.138], [-4.659, 8.062, -3.138], [-3.106, 2.501, -2.242], [0.0, 5.576, -2.242], [0.0, 2.501, -2.242], [0.0, 0.602, -2.242], [-3.106, 7.475, -2.242], [-3.106, 5.576, -2.242], [-6.212, 7.475, -2.242], [-6.212, 5.576, -2.242], [0.0, 4.988, -0.448], [0.0, 3.089, -0.448], [0.0, 0.014, -0.448], [-6.212, 8.062, -0.448], [-3.106, 4.988, -0.448], [-3.106, 3.089, -0.448], [-6.212, 4.988, -0.448], [-3.106, 8.062, -0.448], [-1.553, 2.501, 0.448], [1.553, 5.576, 0.448], [1.553, 2.501, 0.448], [-7.765, 5.576, 0.448], [-4.659, 2.501, 0.448], [-1.553, 5.576, 0.448], [-4.659, 7.475, 0.448], [-4.659, 5.576, 0.448], [1.553, 4.988, 2.242], [1.553, 3.089, 2.242], [-7.765, 4.988, 2.242], [-4.659, 8.062, 2.242], [-1.553, 4.988, 2.242], [-1.553, 3.089, 2.242], [-4.659, 4.988, 2.242], [-4.659, 3.089, 2.242], [0.0, 2.501, 3.138], [0.0, 0.602, 3.138], [-6.212, 7.475, 3.138], [-6.212, 5.576, 3.138], [-3.106, 2.501, 3.138], [0.0, 5.576, 3.138], [-3.106, 7.475, 3.138], [-3.106, 5.576, 3.138], [0.0, 0.014, 4.931], [-6.212, 8.062, 4.931], [-6.212, 4.988, 4.931], [-3.106, 8.062, 4.931], [0.0, 4.988, 4.931], [0.0, 3.089, 4.931], [-3.106, 4.988, 4.931], [-3.106, 3.089, 4.931], [1.555, 2.505, 5.844], [-7.771, 5.578, 5.832], [-4.664, 7.481, 5.833], [-4.659, 5.583, 5.814], [-1.544, 2.491, 5.823], [1.553, 5.565, 5.845], [-4.662, 2.499, 5.817], [-1.548, 5.574, 5.821], [-4.666, 4.998, 7.603], [-1.546, 4.971, 7.609], [-7.779, 5.003, 7.637], [-4.659, 3.095, 7.596], [-1.529, 3.072, 7.61], [1.558, 4.976, 7.657], [-4.672, 8.078, 7.623], [1.556, 3.083, 7.646], [-3.098, 2.475, 8.452], [-3.098, 5.595, 8.464], [-3.114, 7.49, 8.493], [-6.214, 5.602, 8.49], [-0.01, 5.55, 8.55], [0.012, 2.486, 8.559], [-6.206, 7.498, 8.568], [-0.008, 0.589, 8.586], [-3.065, 3.106, 10.184], [-3.101, 4.988, 10.229], [-6.241, 5.028, 10.276], [-3.103, 8.116, 10.265], [-0.038, 4.956, 10.363], [0.026, 3.058, 10.371], [-6.184, 9.963, 10.43], [-6.198, 8.077, 10.392], [-4.646, 5.648, 11.044], [-4.612, 2.647, 11.086], [-1.603, 2.505, 11.241], [-1.632, 5.61, 11.201], [-7.715, 5.582, 11.246], [1.509, 5.572, 11.287], [-4.605, 7.583, 11.326], [-7.719, 7.451, 11.362], [-4.642, 5.315, 12.773], [-1.347, 4.064, 12.934], [1.326, 4.849, 12.948], [-1.994, 6.206, 12.972], [-7.182, 4.903, 13.108], [-4.023, 3.162, 13.349], [-3.893, 7.229, 13.797], [-6.316, 8.715, 13.909], [-0.263, 5.73, 14.23], [-2.089, 2.494, 14.235], [-8.73, 5.917, 14.254], [-5.655, 4.022, 14.506], [0.19, 3.271, 14.696], [-6.125, 6.488, 14.643], [-2.949, 4.798, 14.84], [1.746, 5.675, 15.763], [-4.636, 9.07, 15.754], [-1.328, 7.299, 15.786], [-0.747, 5.024, 16.241], [-3.922, 6.747, 16.056], [-6.987, 8.333, 16.065], [-1.903, 3.157, 16.496], [-5.051, 4.824, 16.508], [-8.12, 6.448, 16.46], [0.562, 3.748, 17.376], [-2.626, 5.473, 17.355], [-5.708, 7.089, 17.354], [-0.598, 1.889, 17.788], [-3.727, 3.578, 17.783], [-6.852, 5.214, 17.798], [0.038, 6.273, 18.206], [-3.113, 7.889, 18.149], [-6.208, 9.534, 18.125], [-1.505, 3.779, 19.1], [-4.675, 5.412, 19.145], [-7.761, 7.046, 19.173], [0.958, 4.376, 19.501], [-2.176, 6.049, 19.512], [-5.292, 7.714, 19.49], [-0.995, 1.257, 19.921], [-4.174, 2.972, 19.934], [-7.258, 4.614, 19.941], [-0.355, 5.626, 20.827], [-3.484, 7.315, 20.764], [-6.568, 8.936, 20.839], [-2.309, 2.53, 21.06], [-5.462, 4.254, 21.23], [-8.55, 5.85, 21.244]]}}, {"contact_face": "(001)", "contact_strains_percent": [4.8, -5.7], "area_angstrom2": 61.8, "formula": "Al72Co31N72Si31V29", "electron_barrier_eV": 2.22, "hole_barrier_eV": 3.39, "interface_energy_J_per_m2": 3.11, "rough_electron_barriers_at_the_semiconductors_upper_and_lower_faces_from_the_field_in_its_middle_eV": [2.11, 2.33], "k_mesh": [4, 4, 1], "largest_force_eV_per_angstrom": 0.098, "relaxation_settled": true, "thickest_mixed_layer_angstrom": 0.0, "contact_atoms": 91, "contact_atoms_over_3.6_angstrom_from_the_semiconductors": 68, "structure_from_the_learned_potential": {"lattice_angstrom": [[6.212, 0.0, 0.0], [0.0, 9.947, 0.0], [-2.56, 3.24, 41.981]], "species": ["V", "V", "V", "Si", "Si", "Si", "Co", "Co", "Co", "Co", "Si", "Co", "Co", "Co", "Si", "V", "V", "Si", "N", "N", "Al", "N", "Al", "N", "Al", "Al", "Al", "Al", "N", "Al", "N", "N", "Al", "N", "N", "N", "Al", "N", "N", "Al", "Al", "Al", "N", "N", "Al", "N", "Al", "N", "Al", "Al", "Al", "N", "Al", "N", "Al", "N", "Al", "N", "Al", "N", "Al", "N", "Al", "N", "Al", "N", "Al", "N", "Al", "N", "Al", "N", "Al", "N", "Al", "N", "Al", "N", "Al", "N", "Al", "N", "Al", "N", "Al", "N", "Al", "N", "Al", "N", "Al", "N", "Al", "N", "Al", "N", "Al", "N", "Al", "N", "Al", "N", "Al", "N", "Al", "N", "Al", "N", "Al", "N", "Al", "N", "Al", "N", "Al", "N", "Al", "N", "Al", "N", "Al", "N", "Al", "N", "Al", "N", "Al", "N", "Al", "N", "Al", "Al", "N", "Al", "Al", "N", "N", "N", "N", "N", "Al", "Al", "Al", "Al", "N", "N", "Al", "Al", "N", "N", "N", "Al", "N", "Al", "N", "N", "Al", "Al", "N", "Al", "Al", "N", "Si", "Si", "V", "V", "V", "Co", "Si", "Si", "Co", "Co", "Co", "Co", "Co", "Si", "Si", "Si", "V", "V", "V", "V", "V", "V", "Si", "Si", "Si", "Co", "Co", "Co", "Co", "Co", "Co", "Si", "Si", "Si", "V", "V", "V", "V", "V", "V", "Si", "Si", "Si", "Co", "Co", "Co", "Co", "Co", "Co", "Si", "Si", "Si", "V", "V", "V", "V", "V", "V", "Si", "Si", "Si", "Co", "Co", "Co", "Co", "Co", "Co", "Si", "Si", "Si", "V", "V", "V"], "cartesian_positions_angstrom": [[5.007, 0.353, -15.218], [5.078, 3.674, -15.069], [5.088, 7.05, -15.028], [3.131, 8.581, -14.919], [3.164, 2.068, -14.915], [3.169, 5.384, -14.679], [0.907, 2.086, -14.533], [0.872, 8.419, -14.514], [0.937, 5.46, -14.374], [2.77, 0.356, -13.649], [0.493, 0.308, -13.417], [2.736, 3.613, -13.361], [4.95, 5.422, -13.243], [2.714, 7.114, -13.198], [0.406, 3.62, -13.069], [4.685, 8.627, -12.991], [4.728, 1.869, -12.994], [0.372, 7.066, -12.833], [3.148, 3.074, -11.347], [3.189, 8.045, -11.325], [3.129, 5.0, -11.313], [6.203, 3.104, -11.295], [3.05, 9.977, -11.273], [6.172, 8.011, -11.223], [6.153, 5.034, -11.08], [6.178, 9.943, -11.052], [1.596, 2.485, -10.407], [1.629, 7.461, -10.377], [1.57, 5.563, -10.333], [4.63, 2.537, -10.302], [1.544, 0.592, -10.283], [4.61, 0.631, -10.276], [4.624, 7.418, -10.281], [4.604, 5.555, -10.238], [1.559, 3.075, -8.594], [1.566, 8.05, -8.58], [1.566, 4.974, -8.513], [4.654, 8.063, -8.532], [4.658, 3.082, -8.529], [1.559, 9.951, -8.488], [4.64, 9.959, -8.474], [4.643, 4.969, -8.451], [0.007, 5.57, -7.631], [6.209, 0.595, -7.625], [0.011, 7.469, -7.635], [3.097, 0.601, -7.607], [0.014, 2.493, -7.634], [3.094, 5.574, -7.606], [3.094, 2.495, -7.624], [3.1, 7.469, -7.615], [3.104, 0.013, -5.807], [3.104, 8.063, -5.838], [3.102, 4.985, -5.807], [3.104, 3.088, -5.842], [6.212, 0.012, -5.816], [6.215, 8.059, -5.849], [6.216, 4.987, -5.819], [6.215, 3.087, -5.849], [1.553, 7.475, -4.931], [1.553, 5.576, -4.931], [1.553, 2.501, -4.931], [1.553, 0.602, -4.931], [4.659, 7.475, -4.931], [4.659, 5.576, -4.931], [4.659, 2.501, -4.931], [4.659, 0.602, -4.931], [4.659, 0.014, -3.138], [4.659, 8.062, -3.138], [4.659, 4.988, -3.138], [4.659, 3.089, -3.138], [1.553, 0.014, -3.138], [1.553, 8.062, -3.138], [1.553, 4.988, -3.138], [1.553, 3.089, -3.138], [3.106, 7.475, -2.242], [3.106, 5.576, -2.242], [3.106, 2.501, -2.242], [3.106, 0.602, -2.242], [6.212, 7.475, -2.242], [6.212, 5.576, -2.242], [6.212, 2.501, -2.242], [6.212, 0.602, -2.242], [6.212, 0.014, -0.448], [6.212, 8.062, -0.448], [6.212, 4.988, -0.448], [6.212, 3.089, -0.448], [3.106, 0.014, -0.448], [3.106, 8.062, -0.448], [3.106, 4.988, -0.448], [3.106, 3.089, -0.448], [4.659, 7.475, 0.448], [4.659, 5.576, 0.448], [4.659, 2.501, 0.448], [4.659, 0.602, 0.448], [1.553, 7.475, 0.448], [1.553, 5.576, 0.448], [1.553, 2.501, 0.448], [1.553, 0.602, 0.448], [1.553, 0.014, 2.242], [1.553, 8.062, 2.242], [1.553, 4.988, 2.242], [1.553, 3.089, 2.242], [4.659, 0.014, 2.242], [4.659, 8.062, 2.242], [4.659, 4.988, 2.242], [4.659, 3.089, 2.242], [6.212, 7.475, 3.138], [6.212, 5.576, 3.138], [6.212, 2.501, 3.138], [6.212, 0.602, 3.138], [3.106, 7.475, 3.138], [3.106, 5.576, 3.138], [3.106, 2.501, 3.138], [3.106, 0.602, 3.138], [3.106, 0.014, 4.931], [3.106, 8.062, 4.931], [3.106, 4.988, 4.931], [3.106, 3.089, 4.931], [6.212, 0.014, 4.931], [6.212, 8.062, 4.931], [6.212, 4.988, 4.931], [6.212, 3.089, 4.931], [1.553, 7.469, 5.817], [1.551, 5.571, 5.853], [1.554, 2.505, 5.822], [1.557, 0.607, 5.816], [4.658, 7.469, 5.812], [4.655, 5.571, 5.857], [4.657, 2.506, 5.821], [4.662, 0.608, 5.821], [1.578, 9.957, 7.577], [4.68, 9.959, 7.585], [4.654, 8.055, 7.612], [1.541, 4.981, 7.644], [4.64, 4.984, 7.65], [1.554, 8.052, 7.628], [4.651, 3.094, 7.642], [1.552, 3.091, 7.644], [0.036, 0.61, 8.465], [3.129, 0.615, 8.477], [6.196, 7.453, 8.486], [3.112, 7.442, 8.494], [6.204, 2.509, 8.511], [3.106, 2.516, 8.528], [6.2, 5.563, 8.576], [3.076, 5.551, 8.603], [0.102, 9.925, 10.2], [3.174, 9.913, 10.207], [6.166, 8.054, 10.28], [3.125, 8.035, 10.288], [6.196, 3.109, 10.346], [6.136, 5.008, 10.371], [3.082, 3.115, 10.405], [3.071, 5.014, 10.427], [4.769, 0.618, 10.988], [1.656, 0.507, 11.134], [1.518, 7.621, 11.136], [1.52, 2.374, 11.146], [4.609, 5.612, 11.282], [4.662, 2.532, 11.313], [4.643, 7.501, 11.334], [1.464, 5.647, 11.438], [4.778, 0.269, 12.68], [0.672, 5.246, 13.106], [2.262, 0.404, 13.166], [2.579, 3.57, 13.328], [2.546, 6.831, 13.336], [4.508, 5.251, 13.328], [0.585, 8.349, 13.471], [0.518, 2.215, 13.537], [4.51, 8.36, 13.725], [4.496, 2.136, 13.787], [0.082, 0.283, 14.559], [0.154, 6.626, 14.768], [0.14, 3.922, 14.814], [4.019, 0.278, 15.085], [4.12, 3.802, 15.221], [4.139, 6.732, 15.205], [2.172, 5.272, 15.316], [2.211, 8.496, 15.379], [2.21, 2.04, 15.39], [5.289, 8.544, 16.525], [5.286, 1.983, 16.538], [5.306, 5.269, 16.8], [0.964, 6.907, 16.859], [0.928, 0.292, 16.704], [0.966, 3.628, 16.888], [3.229, 6.881, 17.274], [3.221, 0.296, 17.199], [3.228, 3.654, 17.288], [1.475, 8.622, 18.115], [1.471, 1.902, 18.132], [1.483, 5.274, 18.226], [3.754, 8.588, 18.547], [3.751, 1.947, 18.56], [3.728, 5.271, 18.694], [5.608, 6.916, 18.844], [5.619, 0.296, 18.759], [5.605, 3.62, 18.861], [2.498, 6.958, 20.026], [2.511, 0.288, 19.992], [2.493, 3.584, 20.028], [0.637, 8.596, 20.204], [0.641, 1.933, 20.231], [0.652, 5.275, 20.296], [4.575, 8.592, 20.649], [4.578, 1.934, 20.663], [4.593, 5.272, 20.736], [0.11, 6.962, 21.589], [0.105, 0.279, 21.562], [0.11, 3.588, 21.588], [4.049, 6.953, 22.024], [4.043, 0.284, 22.008], [4.05, 3.592, 22.022], [2.176, 8.583, 22.212], [2.184, 1.941, 22.248], [2.198, 5.281, 22.286], [5.268, 8.594, 23.472], [5.307, 1.923, 23.417], [5.309, 5.284, 23.424], [0.939, 6.971, 23.686], [0.952, 0.258, 23.636], [0.94, 3.601, 23.682], [3.204, 6.988, 24.115], [3.209, 0.238, 24.094], [3.2, 3.606, 24.095], [1.435, 8.607, 25.109], [1.467, 1.905, 24.99], [1.471, 5.291, 24.994], [3.73, 8.596, 25.517], [3.748, 1.916, 25.376], [3.747, 5.297, 25.388], [5.619, 6.988, 25.704], [5.637, 0.239, 25.618], [5.584, 3.596, 25.652]]}, "structure_relaxed_in_r2scan": {"lattice_angstrom": [[6.212, 0.0, 0.0], [0.0, 9.947, 0.0], [-2.574, 3.311, 42.051]], "species": ["V", "V", "V", "Si", "Si", "Si", "Co", "Co", "Co", "Co", "Si", "Co", "Co", "Co", "Si", "V", "V", "Si", "N", "N", "Al", "N", "Al", "N", "Al", "Al", "Al", "Al", "N", "Al", "N", "N", "Al", "N", "N", "N", "Al", "N", "N", "Al", "Al", "Al", "N", "N", "Al", "N", "Al", "N", "Al", "Al", "Al", "N", "Al", "N", "Al", "N", "Al", "N", "Al", "N", "Al", "N", "Al", "N", "Al", "N", "Al", "N", "Al", "N", "Al", "N", "Al", "N", "Al", "N", "Al", "N", "Al", "N", "Al", "N", "Al", "N", "Al", "N", "Al", "N", "Al", "N", "Al", "N", "Al", "N", "Al", "N", "Al", "N", "Al", "N", "Al", "N", "Al", "N", "Al", "N", "Al", "N", "Al", "N", "Al", "N", "Al", "N", "Al", "N", "Al", "N", "Al", "N", "Al", "N", "Al", "N", "Al", "N", "Al", "N", "Al", "N", "Al", "Al", "N", "Al", "Al", "N", "N", "N", "N", "N", "Al", "Al", "Al", "Al", "N", "N", "Al", "Al", "N", "N", "N", "Al", "N", "Al", "N", "N", "Al", "Al", "N", "Al", "Al", "N", "Si", "Si", "V", "V", "V", "Co", "Si", "Si", "Co", "Co", "Co", "Co", "Co", "Si", "Si", "Si", "V", "V", "V", "V", "V", "V", "Si", "Si", "Si", "Co", "Co", "Co", "Co", "Co", "Co", "Si", "Si", "Si", "V", "V", "V", "V", "V", "V", "Si", "Si", "Si", "Co", "Co", "Co", "Co", "Co", "Co", "Si", "Si", "Si", "V", "V", "V", "V", "V", "V", "Si", "Si", "Si", "Co", "Co", "Co", "Co", "Co", "Co", "Si", "Si", "Si", "V", "V", "V"], "cartesian_positions_angstrom": [[5.063, 0.298, -15.227], [5.127, 3.597, -15.12], [5.133, 6.988, -15.06], [3.184, 8.514, -14.951], [3.209, 2.018, -14.93], [3.229, 5.297, -14.68], [0.95, 2.052, -14.55], [0.922, 8.346, -14.538], [0.976, 5.414, -14.429], [2.84, 0.287, -13.669], [0.593, 0.243, -13.439], [2.778, 3.537, -13.346], [5.041, 5.408, -13.284], [2.773, 7.04, -13.211], [0.391, 3.569, -13.073], [4.723, 8.554, -13.005], [4.818, 1.628, -13.087], [0.428, 7.008, -12.851], [3.11, 3.143, -11.291], [3.194, 8.046, -11.321], [3.124, 5.041, -11.325], [6.211, 3.131, -11.287], [3.054, 9.98, -11.31], [6.182, 8.03, -11.235], [6.129, 5.065, -11.102], [6.186, 9.966, -11.087], [1.588, 2.514, -10.405], [1.629, 7.482, -10.39], [1.553, 5.593, -10.321], [4.614, 2.572, -10.347], [1.55, 0.613, -10.286], [4.613, 0.66, -10.294], [4.634, 7.434, -10.294], [4.595, 5.579, -10.208], [1.551, 3.09, -8.568], [1.565, 8.067, -8.569], [1.559, 4.99, -8.531], [4.657, 8.085, -8.528], [4.656, 3.093, -8.529], [1.56, 9.968, -8.508], [4.639, 9.985, -8.507], [4.636, 4.98, -8.459], [0.003, 5.58, -7.621], [6.209, 0.603, -7.623], [0.009, 7.48, -7.644], [3.097, 0.611, -7.606], [0.006, 2.502, -7.643], [3.088, 5.584, -7.597], [3.094, 2.506, -7.636], [3.103, 7.481, -7.627], [3.105, 0.016, -5.821], [3.105, 8.066, -5.832], [3.1, 4.987, -5.817], [3.104, 3.09, -5.835], [6.211, 0.015, -5.83], [6.215, 8.063, -5.841], [6.215, 4.989, -5.829], [6.213, 3.089, -5.84], [1.553, 7.475, -4.931], [1.553, 5.576, -4.931], [1.553, 2.501, -4.931], [1.553, 0.602, -4.931], [4.659, 7.475, -4.931], [4.659, 5.576, -4.931], [4.659, 2.501, -4.931], [4.659, 0.602, -4.931], [4.659, 0.014, -3.138], [4.659, 8.062, -3.138], [4.659, 4.988, -3.138], [4.659, 3.089, -3.138], [1.553, 0.014, -3.138], [1.553, 8.062, -3.138], [1.553, 4.988, -3.138], [1.553, 3.089, -3.138], [3.106, 7.475, -2.242], [3.106, 5.576, -2.242], [3.106, 2.501, -2.242], [3.106, 0.602, -2.242], [6.212, 7.475, -2.242], [6.212, 5.576, -2.242], [6.212, 2.501, -2.242], [6.212, 0.602, -2.242], [6.212, 0.014, -0.448], [6.212, 8.062, -0.448], [6.212, 4.988, -0.448], [6.212, 3.089, -0.448], [3.106, 0.014, -0.448], [3.106, 8.062, -0.448], [3.106, 4.988, -0.448], [3.106, 3.089, -0.448], [4.659, 7.475, 0.448], [4.659, 5.576, 0.448], [4.659, 2.501, 0.448], [4.659, 0.602, 0.448], [1.553, 7.475, 0.448], [1.553, 5.576, 0.448], [1.553, 2.501, 0.448], [1.553, 0.602, 0.448], [1.553, 0.014, 2.242], [1.553, 8.062, 2.242], [1.553, 4.988, 2.242], [1.553, 3.089, 2.242], [4.659, 0.014, 2.242], [4.659, 8.062, 2.242], [4.659, 4.988, 2.242], [4.659, 3.089, 2.242], [6.212, 7.475, 3.138], [6.212, 5.576, 3.138], [6.212, 2.501, 3.138], [6.212, 0.602, 3.138], [3.106, 7.475, 3.138], [3.106, 5.576, 3.138], [3.106, 2.501, 3.138], [3.106, 0.602, 3.138], [3.106, 0.014, 4.931], [3.106, 8.062, 4.931], [3.106, 4.988, 4.931], [3.106, 3.089, 4.931], [6.212, 0.014, 4.931], [6.212, 8.062, 4.931], [6.212, 4.988, 4.931], [6.212, 3.089, 4.931], [1.552, 7.469, 5.825], [1.551, 5.571, 5.848], [1.553, 2.506, 5.834], [1.557, 0.607, 5.811], [4.657, 7.469, 5.819], [4.655, 5.571, 5.851], [4.656, 2.506, 5.832], [4.661, 0.608, 5.816], [1.573, 9.962, 7.586], [4.674, 9.963, 7.594], [4.647, 8.058, 7.605], [1.534, 4.983, 7.652], [4.633, 4.987, 7.658], [1.546, 8.056, 7.619], [4.643, 3.096, 7.635], [1.543, 3.092, 7.639], [0.029, 0.616, 8.459], [3.124, 0.618, 8.473], [6.188, 7.46, 8.498], [3.103, 7.448, 8.504], [6.193, 2.514, 8.529], [3.098, 2.52, 8.544], [6.193, 5.569, 8.569], [3.07, 5.558, 8.589], [0.098, 9.934, 10.21], [3.161, 9.916, 10.222], [6.154, 8.066, 10.267], [3.108, 8.042, 10.273], [6.176, 3.116, 10.336], [6.115, 5.012, 10.386], [3.067, 3.128, 10.379], [3.061, 5.021, 10.439], [4.759, 0.619, 10.985], [1.648, 0.53, 11.12], [1.5, 7.625, 11.138], [1.511, 2.391, 11.157], [4.592, 5.619, 11.286], [4.633, 2.534, 11.324], [4.631, 7.508, 11.337], [1.452, 5.655, 11.418], [4.765, 0.273, 12.695], [0.681, 5.248, 13.112], [2.249, 0.386, 13.19], [2.594, 3.581, 13.369], [2.579, 6.826, 13.327], [4.514, 5.259, 13.438], [0.608, 8.341, 13.466], [0.526, 2.228, 13.526], [4.522, 8.348, 13.69], [4.503, 2.146, 13.755], [0.123, 0.282, 14.554], [0.18, 6.631, 14.769], [0.167, 3.929, 14.811], [4.044, 0.282, 15.107], [4.146, 3.777, 15.236], [4.155, 6.759, 15.211], [2.177, 5.264, 15.322], [2.241, 8.506, 15.375], [2.225, 2.041, 15.37], [5.322, 8.555, 16.514], [5.315, 1.975, 16.528], [5.342, 5.276, 16.784], [0.99, 6.914, 16.873], [0.958, 0.292, 16.721], [0.987, 3.626, 16.9], [3.267, 6.889, 17.269], [3.251, 0.295, 17.214], [3.265, 3.651, 17.289], [1.498, 8.622, 18.135], [1.499, 1.908, 18.143], [1.509, 5.279, 18.229], [3.787, 8.588, 18.556], [3.787, 1.948, 18.566], [3.763, 5.272, 18.695], [5.642, 6.916, 18.865], [5.65, 0.296, 18.774], [5.639, 3.623, 18.884], [2.532, 6.956, 20.042], [2.542, 0.29, 20.014], [2.527, 3.587, 20.041], [0.665, 8.597, 20.232], [0.668, 1.934, 20.251], [0.683, 5.276, 20.315], [4.594, 8.594, 20.671], [4.598, 1.94, 20.682], [4.618, 5.275, 20.749], [0.147, 6.959, 21.62], [0.141, 0.283, 21.594], [0.149, 3.592, 21.618], [4.079, 6.951, 22.049], [4.073, 0.289, 22.032], [4.077, 3.597, 22.045], [2.205, 8.586, 22.247], [2.209, 1.943, 22.276], [2.226, 5.28, 22.318], [5.297, 8.599, 23.5], [5.339, 1.932, 23.437], [5.344, 5.283, 23.445], [0.967, 6.971, 23.727], [0.979, 0.266, 23.675], [0.969, 3.602, 23.73], [3.243, 6.974, 24.148], [3.252, 0.246, 24.125], [3.239, 3.608, 24.133], [1.461, 8.614, 25.144], [1.498, 1.906, 25.027], [1.498, 5.293, 25.038], [3.752, 8.594, 25.541], [3.788, 1.918, 25.415], [3.792, 5.294, 25.427], [5.655, 6.997, 25.763], [5.67, 0.221, 25.678], [5.623, 3.599, 25.722]]}}], "notes_on_the_results": {"notes": ["the search could add or remove atoms at the chemical potentials given, as if from a reservoir, and the interface energy includes what that gained; had the two crystals been their only source, with pure elements left over, the same cells would give 3.42 J/m², or less if those elements reacted in turn"]}, "run_times": ["structure search with the learned potential PET-MAD, 2 runs (209 to 235 atoms): 1,447 to 1,573 s each on 16 vCPUs (AMD EPYC).", "r²SCAN relaxation in our DFT code, 2 runs (209 to 235 atoms): 302 to 404 s each on 16 vCPUs (AMD EPYC, Intel Xeon).", "r²SCAN single point in our DFT code (209 atoms): 2,769 s on 16 vCPUs (Intel Xeon).", "r²SCAN single point in our DFT code (235 atoms): 377 s on 16 vCPUs (AMD EPYC)."]}